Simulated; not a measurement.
{"formula": "Tl2MnTeO6", "space_group": "P-31c", "property": "magnetic ground state among collinear orders", "method": {"name": "r²SCAN+U+rVV10 (U = 1.7 eV on Mn)", "program": "dft", "known_error": "On oxides and halides with a U in our tests, it told rightly whether a magnet has a net moment or is an antiferromagnet in 158 of 184, missed measured ordered moments by 0.3 μB on average, and gave an order to 10 of 11 that really have none. Its competing phases and elements may have used any of our builds. Put on one zero, their energies agreed within 0.13 meV per atom in nine of ten, but about one magnetic run in fifty ended in another state."}, "notes": ["The moments are spins alone, and a site's is that within a sphere whose radius is about 0.4 of its atom's shortest bond.", "The values with spin–orbit coupling rest on a further run, with no atom moved and the spins started along c. All the others leave it out.", "In our tests on oxides, the gap in r²SCAN with a U missed measured ones by 0.5 eV on average, and was about as often too wide as too narrow.", "The nearest spins form triangles, whose three spins can't all be opposed. So a non-collinear order, which this search leaves out, may be lower."], "caution": "Some of these results are doubtful; see the notes after them.", "values": {"magnetic_order": "antiferromagnetic", "kind_of_order_is_decided_in_this_method": true, "net_moment_μB_per_formula_unit": 0.0, "site_moments_μB": {"Mn": [2.63, -2.63]}, "with_spin_orbit": {"sizes_of_spin_moments_μB": {"Mn": 2.62}}, "without_it_on_the_same_k_points": {"sizes_of_spin_moments_μB": {"Mn": 2.62}}, "list_of_orders": [{"order": "the ground state's order (spins opposed in 2/3 of the Mn–Mn pairs at 5.10 Å and 2/3 at 7.78 Å)", "energy_meV_per_magnetic_atom": -3.2}, {"order": "spins opposed in 2/3 of the Mn–Mn pairs at 5.10 Å and half at 7.78 Å", "energy_meV_per_magnetic_atom": -3.2}, {"order": "spins opposed in 2/3 of the Mn–Mn pairs at 5.10 Å and 1/3 at 7.78 Å", "energy_meV_per_magnetic_atom": -3.1}, {"order": "parallel spins", "energy_meV_per_magnetic_atom": 0}]}, "structure": {"cell": {"a": 5.101, "c": 14.402}, "sites": [["Tl", "4f", "1/3", "2/3", 0.5668], ["Mn", "2c", "1/3", "2/3", 0.25], ["Te", "2a", 0, 0, 0.25], ["O", "12i", 0.0484, 0.3369, 0.1757]], "relaxed_in": "r²SCAN+U+rVV10 (U = 1.7 eV on Mn)", "starting_structure": "a guess, made by putting other elements into another crystal's structure, and relaxing or resizing it with learned potentials"}, "ground_state": {"method": "r²SCAN+U+rVV10", "program": "dft", "energy_above_hull_meV_per_atom": 0}, "notes_on_the_results": {"notes": ["By their coarse meshes of k-points, the list's energies can be several meV off.", "Spins are opposed in 2/3 of the Mn–Mn pairs at 5.10 Å. The spins form alternating (110) layers, 2.6 Å apart.", "This is the lowest state found from seven collinear starts. The list's distances and energies, per Mn, are from rougher runs with fewer k-points, on the structure relaxed from parallel spins. With the two compared states relaxed and with the full k-points, this state lies 3.2 meV per Mn below parallel spins. The list leaves out further states, from 0.0 up."]}}